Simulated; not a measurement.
{"formula": "Co5RuGa6", "space_group": "Cmmm", "property": "magnetic ground state among collinear orders", "method": {"name": "r²SCAN", "program": "dft", "known_error": "On metals of V to Ni other than oxides and halides in our tests, it told rightly whether a magnet has a net moment or is an antiferromagnet in 82 of 96, made strong magnets' net moments 14% too large on average, and gave moments to 13 of 22 that have no magnetic order. Its competing phases and elements may have used any of our builds. Put on one zero, their energies agreed within 0.13 meV per atom in nine of ten, but about one magnetic run in fifty ended in another state."}, "notes": ["The moments are spins alone, and a site's is that within a sphere whose radius is about 0.4 of its atom's shortest bond.", "A label such as Co1 counts that element's sites, in the structure's order.", "r²SCAN puts the magnetic metals Cr, Fe and Co too low in energy beside many of their compounds, so one that has been made can seem unstable, most of all where that element is among its competing phases.", "Plain r²SCAN's moments in the antiferromagnetic metals that we tested were about right where the measured ones are large, but 1 to 2 μB too high where those are about 2 μB or less. Plain r²SCAN also gives moments, small or large, to many metals that have no magnetic order."], "caution": "Some of these results are doubtful; see the notes after them.", "structure": {"cell": {"a": 4.06, "b": 12.191, "c": 5.794}, "sites": [["Co", "2a", 0, 0, 0], ["Co", "4i", 0, 0.3326, 0], ["Co", "4j", 0, 0.3312, 0.5], ["Ru", "2d", 0, 0, 0.5], ["Ga", "4l", 0, 0.5, 0.2424], ["Ga", "8n", 0, 0.1691, 0.2477]], "relaxed_in": "r²SCAN", "starting_structure": "a calculated one from the Alexandria database"}, "values": {"magnetic_order": "antiferromagnetic", "kind_of_order_is_decided_in_this_method": true, "net_moment_μB_per_formula_unit": 0.0, "site_moments_μB": {"Co1": [0.27, -0.27], "Co2": [0.88, -0.88], "Co3": [0.16, -0.16], "Ru": [0.05, -0.05]}, "list_of_orders": [{"order": "spins opposed in half of the Co2–Co2 pairs at 2.88 Å and none of the Co1–Co1 pairs at 5.72 Å (0.3 to 0.9 μB on only 3/5 of the Co)", "energy_meV_per_magnetic_atom": -12.2}, {"order": "spins opposed in all of the Co2–Co3 pairs at 2.86 Å, none of the Co3–Co3 pairs at 2.86 Å, none of the Co2–Co2 pairs at 2.88 Å and none of the Co1–Co1 pairs at 5.72 Å", "energy_meV_per_magnetic_atom": 0}, {"order": "spins opposed in none of the Co2–Co3 pairs at 2.86 Å, all of the Co3–Co3 pairs at 2.86 Å and none of the Co1–Co1 pairs at 5.72 Å (0.2 to 0.9 μB on only 4/5 of the Co)", "energy_meV_per_magnetic_atom": 3.8}]}, "ground_state": {"method": "r²SCAN", "program": "dft", "energy_above_hull_meV_per_atom": 24}, "notes_on_the_results": {"notes": ["By their coarse meshes of k-points, the list's energies can be several meV off.", "Spins are opposed in half of the Co2–Co2 pairs at 2.86 Å and in all at 4.06 Å. The spins form (110) layers 1.3 to 2.6 Å apart, two up and two down.", "This is the lowest state found from 31 collinear starts. The list's distances and energies, per magnetic atom, are from rougher runs with fewer k-points, on the structure relaxed from parallel spins. The order that ends lowest has none of Co2–Co3 at 2.86 Å, half of Co3–Co3 at 2.86 Å, half of Co2–Co2 at 2.88 Å and none of Co1–Co1 at 5.72 Å opposed. With the two compared states relaxed and with the full k-points, this state lies 22 meV per magnetic atom below the state that parallel spins led to. Some spins of a parallel start turned over by themselves, so there is no relaxed parallel state to compare with. The list leaves out further states, from +10.2 up. The atoms that count as magnetic here are 2/5 of the Co.", "In its magnetic order, a distortion strains the crystal by up to 0.4%, which is averaged out in the structure that is given."]}}